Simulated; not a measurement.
{"formula": "TiNb14Pt", "space_group": "Cmmm", "property": "electric field gradients and quadrupole couplings", "method": {"name": "r²SCAN", "program": "dft", "known_error": "These runs use the DFT code's usual PAW data, as the ground state did."}, "notes": ["The gradients are for atoms at rest. Vzz is the tensor's principal value of largest size. A coupling is the size of eQVzz/h, for the isotope's tabulated quadrupole moment Q (Stone, IAEA, INDC(NDS)-0833, 2021). A site's number counts its element's sites in the structure's order.", "Spin–orbit coupling is left out, which can move the gradients at and beside Pt. In our tests it moved some heavy elements' by next to nothing, and Bi's in Bi₂Se₃ by over half.", "We haven't compared a gradient at Pt with measurement, so the known error doesn't cover it.", "The gradients are those of the magnetic state, whose order, uneven filling of the orbitals or slight distortion can give a site a gradient or an asymmetry that the structure's symmetry forbids. Where it makes a site's atoms differ, the largest is given. An NQR line leaves out the hyperfine field of that order, which would split it.", "The remaining notes are on the crystal's structure and ground state.", "r²SCAN can give a metal moments that are too large, or that the real one lacks, and can choose the wrong order."], "caution": "Some of these results are doubtful; see the notes after them.", "structure": {"cell": {"a": 6.588, "b": 9.397, "c": 9.143}, "sites": [["Ti", "2a", 0, 0, 0], ["Nb", "2c", 0.5, 0, 0.5], ["Nb", "2d", 0, 0, 0.5], ["Nb", "4e", 0.25, 0.25, 0], ["Nb", "4f", 0.25, 0.25, 0.5], ["Nb", "8n", 0, 0.2484, 0.2442], ["Nb", "8o", 0.2476, 0, 0.2497], ["Pt", "2b", 0.5, 0, 0]], "relaxed_in": "r²SCAN", "starting_structure": "a calculated one from the Alexandria database"}, "values": {"sites": {"Ti": {"Vzz_1e21_V_per_m2": 4.7, "asymmetry": 0.29, "isotope": "49Ti", "quadrupole_coupling_size_MHz": 28.1, "highest_NQR_line_MHz": 5.97}, "Nb1": {"Vzz_1e21_V_per_m2": 1.27, "asymmetry": 0.17, "isotope": "93Nb", "quadrupole_coupling_size_MHz": 9.81, "highest_NQR_line_MHz": 1.63}, "Nb2": {"Vzz_1e21_V_per_m2": -2.05, "asymmetry": 0.66, "isotope": "93Nb", "quadrupole_coupling_size_MHz": 15.9, "highest_NQR_line_MHz": 2.55}, "Nb3": {"Vzz_1e21_V_per_m2": -2.69, "asymmetry": 0.64, "isotope": "93Nb", "quadrupole_coupling_size_MHz": 20.8, "highest_NQR_line_MHz": 3.35}, "Nb4": {"Vzz_1e21_V_per_m2": -1.11, "asymmetry": 0.81, "isotope": "93Nb", "quadrupole_coupling_size_MHz": 8.6, "highest_NQR_line_MHz": 1.35}, "Nb5": {"Vzz_1e21_V_per_m2": 4.92, "asymmetry": 0.23, "isotope": "93Nb", "quadrupole_coupling_size_MHz": 38.0, "highest_NQR_line_MHz": 6.31}, "Nb6": {"Vzz_1e21_V_per_m2": 2.99, "asymmetry": 0.29, "isotope": "93Nb", "quadrupole_coupling_size_MHz": 23.2, "highest_NQR_line_MHz": 3.83}, "Pt": {"Vzz_1e21_V_per_m2": 5.55, "asymmetry": 0.43, "Vzz_axis": "along c"}}}, "ground_state": {"method": "r²SCAN", "program": "dft", "energy_above_hull_meV_per_atom": 39, "magnetic_order": "ferromagnetic", "kind_of_order_is_decided_in_this_method": false}, "notes_on_the_results": {"notes": ["By Löwdin's projections in the DFT code, Pt's d orbitals hold 8.75 electrons, and dxy + dx²−y² − (dxz + dyz)/2 − dz² is +0.02, with z along the axis of Vzz. These counts move charge from anions to cations, so they compare only between sites with like neighbours, and to about 0.03 electron. A positive imbalance makes Vzz more positive, but uneven p orbitals, which aren't counted, often outweigh it.", "The gradient at Pt is what is left of large parts that cancel.", "At Ti, Nb1, Nb2, Nb3, Nb4, Nb5 and Nb6, a coarser mesh of k-points may change the gradient by up to a quarter, or by 0.04 × 10²¹ V/m² where it is small.", "Where the asymmetry is near 1, Vzz's sign and axis say little.", "The remaining notes are on the crystal's structure and ground state.", "The magnetic order is undecided, since the lowest states are too close to rank with confidence."]}, "run_times": {"this_property": ["r²SCAN single point with electric field gradients (16 atoms, 847 k-points, spin-polarised): 3.5 min on 16 vCPUs (Intel Xeon).", "r²SCAN single point with electric field gradients on a coarser k-mesh as a check (16 atoms, 360 k-points, spin-polarised): 3.9 min on 16 vCPUs (Intel Xeon).", "r²SCAN single point (16 atoms, 800 k-points, spin-polarised): 1.7 min on 16 vCPUs (AMD EPYC).", "Together these used 2.4 vCPU-hours."]}}